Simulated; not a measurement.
{"film": "amorphous In–Ga–Zn oxide (In:Ga:Zn = 3:1:1)", "defect": "one added H", "method": "Plane-wave PAW DFT in VASP 6.6.1, with the potentials In_d, Ga_d_GW, Zn, O and H, at 450 eV, in a periodic amorphous cell of about 72 metal atoms, made self-consistent at the one k-point (¼, ¼, ¼). Each run begins with a rough one in PBEsol, which in a charged cell gives a BRMIX warning, as it starts from neutral atoms. Every run is a single point at a structure that r²SCAN relaxed in our DFT code, in a cell that a learned potential had quenched. A defect's structure is a minimum from a search about one site. It needn't be the lowest there, nor its charge the stable one. The cell has one defect for about 100 O, and a uniform background cancels any charge. Its O are matched to the perfect film's by the least movement, which also names any vacant site, and a distance from the defect is from the nearest of that site and its H. The O K edge is the absorption of X-rays by one O's 1s electron, in the dipole approximation, as the mean of three polarisations. The cell is made self-consistent, without spin, with a whole 1s electron or half of one taken from that O and from the cell, in the meta-GGA r²SCAN or LAK. With that density held, the empty levels are found at four special k-points. A line's energy is its level, plus the cost in total energy of the whole hole in the same functional, plus one constant for each method, which puts crystalline ZnO's highest peak at 537.6 eV, the median of seven published spectra, which span 1.1 eV. Lines are Gaussians, 1 eV wide at half height, and there are no vibrations or excitations of a second electron. Everything is for 528 to 548 eV. The edge is where the cross-section first reaches 0.25 Mb, the mean energy is weighted by it, and a peak is a maximum that stands out by 3% of the highest. An initial-state shift is the depth of r²SCAN's 1s level with no hole, less the mean in the perfect cell. For that, the levels of the half of the atoms that lie furthest from the defect are aligned with the perfect cell's. The O is the hydroxyl's, or at a vacancy the one within 4 Å whose level the vacancy changes most, up or down. It's compared with the O at the same site of the perfect film. A film's spectrum would be the mean over all its O. The initial-state shifts aren't corrected for the charged defect's periodic images or background. In, Ga and Zn count as bonded to O within 2.65, 2.35 and 2.5 Å, and to H within 2.45, 2.2 and 2.25, and H to O within 1.3.", "film's_making": "The film is modelled by 8 cubic, periodic and stoichiometric cells of 168 atoms, with no surface and no hydrogen of their own. A learned potential cooled each from a melt, at 10 K/ps from 1,900 to 700 K, at no pressure. r²SCAN relaxed the cells to zero pressure, though a cube keeps a shear stress of about 1 GPa, and aged them: it put a vacancy (neutral, and +2) or a proton at each O, or a hydride beside each metal atom, relaxed, undid that and relaxed again, and kept any form that was over 0.04 eV lower with no O–O or metal–metal bond. A wider search can still find lower ones. A sputtered or ALD film isn't made so, and its structure may differ.", "known_errors": "At three sites in r²SCAN with a whole hole, a 3×3×3 mesh in place of the four k-points changed the cross-section by 1% on average, and moved the edge and peaks by at most 0.1 eV, though a faint peak can come or go. No larger cell was tried, and no second code has repeated a spectrum.", "lab_check": "Six measured peaks of crystalline β-Ga₂O₃, In₂O₃ and Mg(OH)₂ were compared with our nearest ones. On the scale that we had fixed beforehand, from the highest peaks of ZnO and MgO, r²SCAN's with a whole hole were 1.0 eV off on average, or 30% of the peaks' spacing, which misses our bar of 15%. That matched different peaks of MgO, so after seeing the spectra we set the scale here on ZnO alone. On it the miss is 0.5 eV (15%) with a whole hole in either functional, which is no fresh test. Half a hole does as well on the oxides, but gives no separate first peak in the hydroxide. The heights weren't checked, and we found no measured spectrum of a film like these or of a defect.", "series": "O K edges: added H atoms in amorphous In–Ga–Zn oxide (In:Ga:Zn = 3:1:1)", "cell": {"name": "cell 4, site 93", "atoms_with_no_defect": "In42 Ga14 Zn14 O98", "side_Å": 13.01, "film's_density_g/cm³": 6.27}, "charge": "+1", "hydrogen_is": "a hydroxyl", "atoms_within_4_Å_of_the_defect_or_described_below,_by_their_numbers_in_this_cell,_xyz_in_Å": "H 168: 0.00 0.00 0.00; O 101: 0.44 -0.85 -0.31; O 141: -0.85 1.43 0.33; In 22: -1.30 -2.19 -0.50; In 17: 0.58 -0.47 -2.49; O 107: 1.20 0.06 2.39; In 41: 2.38 -0.94 1.07; O 145: -1.47 0.33 -2.41; In 16: 0.52 2.00 1.98; O 152: -2.43 -1.24 1.04; O 93: 2.48 1.59 0.73; O 129: 1.92 1.21 -2.15; In 30: -1.65 2.34 -1.31; In 19: -2.56 1.10 1.61; O 133: -1.11 1.20 3.15; O 80: -0.72 -2.40 -2.55; Ga 48: 2.89 2.28 -0.95; O 165: -0.95 -3.80 0.78", "O": "atom 101", "is": "a hydroxyl's O", "neighbours_(and_how_many_O_each_metal_has)": "In at 2.20 Å (5 O), In at 2.21 Å (6 O), In at 2.38 Å (6 O); H at 1.009 Å", "from_the_defect_Å": 1.01, "in_the_perfect_film": "In at 2.09 Å (5 O), In at 2.11 Å (6 O), In at 2.14 Å (6 O)", "moved_from_there_Å": 0.38, "initial-state_shift_in_r²SCAN_eV": 1.12, "of_which_the_change_from_the_perfect_film_eV": 1.51, "absorption_in_the_perfect_film": {"cross-section_in_Mb_at_every_0.5_eV_from_528_eV": {"r²SCAN, whole hole": "0.00 0.00 0.00 0.01 0.02 0.07 0.18 0.34 0.58 0.87 0.96 0.86 0.70 0.62 0.61 0.62 0.57 0.55 0.71 0.92 0.95 0.84 0.72 0.64 0.58 0.48 0.38 0.29 0.25 0.24 0.23 0.20 0.19 0.22 0.25 0.25 0.24 0.26 0.28 0.30 0.33", "r²SCAN, half a hole": "0.00 0.00 0.00 0.02 0.06 0.13 0.22 0.34 0.56 0.81 0.98 0.98 0.82 0.71 0.69 0.67 0.60 0.66 0.89 1.08 1.09 1.04 0.95 0.91 0.84 0.67 0.50 0.38 0.34 0.31 0.26 0.23 0.25 0.28 0.27 0.26 0.27 0.28 0.30 0.32 0.36", "LAK, whole hole": "0.00 0.00 0.00 0.01 0.03 0.08 0.19 0.35 0.58 0.85 0.93 0.84 0.71 0.64 0.61 0.61 0.56 0.54 0.70 0.88 0.90 0.80 0.69 0.61 0.55 0.46 0.37 0.29 0.24 0.23 0.22 0.20 0.19 0.22 0.25 0.24 0.23 0.26 0.28 0.31 0.33"}, "peaks_in_eV_(and_Mb)": {"r²SCAN, whole hole": "532.9 (0.96), 537.8 (0.96)", "r²SCAN, half a hole": "533.2 (1.01), 537.7 (1.10)", "LAK, whole hole": "532.9 (0.93), 537.7 (0.91)"}, "edge_eV": {"r²SCAN, whole hole": 531.23, "r²SCAN, half a hole": 531.15, "LAK, whole hole": 531.2}, "mean_energy_eV": {"r²SCAN, whole hole": 537.75, "r²SCAN, half a hole": 537.9, "LAK, whole hole": 537.73}}, "absorption_with_the_defect": {"cross-section_in_Mb_at_every_0.5_eV_from_528_eV": {"r²SCAN, whole hole": "0.00 0.00 0.00 0.00 0.00 0.00 0.00 0.00 0.02 0.07 0.19 0.38 0.65 0.87 0.80 0.62 0.53 0.56 0.72 0.96 1.27 1.57 1.65 1.35 0.99 0.76 0.64 0.55 0.46 0.38 0.33 0.29 0.25 0.22 0.21 0.21 0.20 0.22 0.24 0.27 0.29", "r²SCAN, half a hole": "0.00 0.00 0.00 0.00 0.00 0.00 0.00 0.02 0.05 0.12 0.23 0.38 0.63 0.82 0.79 0.67 0.55 0.52 0.59 0.66 0.71 0.92 1.32 1.55 1.53 1.45 1.33 1.12 0.83 0.63 0.50 0.42 0.35 0.30 0.28 0.27 0.26 0.26 0.28 0.30 0.32", "LAK, whole hole": "0.00 0.00 0.00 0.00 0.00 0.00 0.00 0.00 0.02 0.06 0.16 0.34 0.58 0.83 0.84 0.67 0.57 0.58 0.73 0.96 1.24 1.52 1.61 1.35 0.98 0.72 0.60 0.53 0.46 0.38 0.33 0.30 0.26 0.22 0.21 0.21 0.20 0.21 0.24 0.27 0.28"}, "peaks_in_eV_(and_Mb)": {"r²SCAN, whole hole": "534.6 (0.88), 538.8 (1.66)", "r²SCAN, half a hole": "534.6 (0.83), 539.6 (1.56)", "LAK, whole hole": "534.7 (0.88), 538.9 (1.61)"}, "edge_eV": {"r²SCAN, whole hole": 533.18, "r²SCAN, half a hole": 533.08, "LAK, whole hole": 533.27}, "mean_energy_eV": {"r²SCAN, whole hole": 539.01, "r²SCAN, half a hole": 539.58, "LAK, whole hole": 539.03}}, "change_from_the_perfect_film_eV": {"edge": {"r²SCAN, whole hole": 1.95, "r²SCAN, half a hole": 1.93, "LAK, whole hole": 2.07}, "mean energy": {"r²SCAN, whole hole": 1.26, "r²SCAN, half a hole": 1.68, "LAK, whole hole": 1.3}}, "run_times": ["r²SCAN ground state, with core levels and field gradients, in VASP, 2 runs (168 to 169 atoms): 828 to 842 s each on 16 vCPUs (AMD EPYC).", "r²SCAN single point with a core hole, and its absorption at that density, in VASP, 2 runs (168 to 169 atoms): 2,308 to 3,060 s each on 16 vCPUs (AMD EPYC).", "r²SCAN single point with half a core hole, and its absorption at that density, in VASP, 2 runs (168 to 169 atoms): 1,618 to 2,328 s each on 16 vCPUs (AMD EPYC, Intel Xeon).", "LAK single point with a core hole, and its absorption at that density, in VASP, 2 runs (168 to 169 atoms): 2,272 to 2,634 s each on 16 vCPUs (Intel Xeon).", "LAK ground state, with core levels and field gradients, in VASP, 2 runs (168 to 169 atoms): 495 to 605 s each on 16 vCPUs (AMD EPYC, Intel Xeon)."]}